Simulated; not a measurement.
{"formula": "CsBaNp2O7", "space_group": "P4/mmm", "property": "refractive index and optical absorption", "method": {"name": "r²SCAN by independent particles, moved to HSE06's gap, without excitons, local fields, phonons or spin–orbit coupling", "program": "dft", "known_error": "In our test on PbTe, whose gap spin–orbit coupling nearly closes, this method falsely made it a solar cell of 28% efficiency."}, "notes": ["Spin–orbit coupling, which is left out, splits a partly filled f shell, and may change the gap and this spectrum markedly.", "The onsets share the error of HSE06's gap. We have no test on such magnets, and in our tests on four magnetic dioxides of actinides HSE06 missed the measured gap by 0.3 eV on average.", "The remaining notes are on the crystal's structure and ground state.", "A partly filled 5f shell has several states in r²SCAN, and a calculation can end in one that is up to 0.1 eV per atom above the lowest, with another gap and another ranking of the magnetic orders.", "The ground state's moments on neptunium are the spins alone, without the orbital moments that spin–orbit coupling brings. The real moments on neptunium, and their order, may be quite different, or they may vanish.", "r²SCAN puts the filled 5f levels of neptunium too high and the empty ones too low, so the real gap may be much wider than r²SCAN's, as it was by 1.5 to 2 eV in our tests of three dioxides.", "The ground state's two gaps alone don't show whether spin–orbit coupling has inverted the bands.", "With spin–orbit coupling a gap in r²SCAN is usually too narrow, unless the bands are inverted, so it needn't be nearer the real one than the gap without.", "r²SCAN can choose the wrong magnetic order, or give one to a crystal that really has none."], "caution": "Some of these results are doubtful; see the notes after them.", "structure": {"cell": {"a": 4.303, "c": 11.003}, "sites": [["Cs", "1a", 0, 0, 0], ["Ba", "1b", 0, 0, 0.5], ["Np", "2h", 0.5, 0.5, 0.303], ["O", "1d", 0.5, 0.5, 0.5], ["O", "2h", 0.5, 0.5, 0.1337], ["O", "4i", 0, 0.5, 0.3262]], "relaxed_in": "r²SCAN", "starting_structure": "a calculated one from the Alexandria database"}, "values": {"refractive_index_at_long_wavelengths": 2.11, "electronic_permittivity": 4.43, "refractive_index_at_589_nm": 2.37, "refractive_index_at_589_nm_by_polarisation": {"across c": 2.49, "along c": 2.1}, "birefringence_at_long_wavelengths": 0.116, "birefringence_at_589_nm": 0.392, "abbe_number": null, "onset_of_direct_absorption_at_1_per_μm_eV": 2.34, "onset_above_band_gap_eV": 0.06, "onset_of_direct_absorption_at_10_per_μm_eV": 2.38, "direct_absorption_at_589_nm_per_μm": 0, "efficiency_of_an_ideal_solar_cell_0.5_μm_thick_by_direct_absorption_percent": 14.5}, "ground_state": {"method": "r²SCAN", "program": "dft", "energy_above_hull_meV_per_atom": 90, "magnetic_order": "ferromagnetic"}, "notes_on_the_results": {"notes": ["Spin–orbit coupling takes much of r²SCAN's gap, so this spectrum, which lacks it, may be far from the real one.", "Every transition is moved up by 1.77 eV, which makes the least direct gap 2.34 eV, as in HSE06. The band gap in HSE06 is 2.27 eV, and without phonons nothing is absorbed between the two.", "The transition across r²SCAN's least direct gap is weak: its Kane energy 2|p|²/m is 0.02 eV, as a mean over polarisations (0.03 across c and 0.00 along c). Several states lie at each end, and the Kane energy is summed over those at one end. The first transition at that point whose mean Kane energy is 1 eV or more lies 2.34 eV higher. But absorption is strong just above that gap, so the transition across the least direct gap doesn't describe the edge.", "Some polarisation reaches 1 per μm at 2.34 eV, and at 2.46 eV all of them do, a spread of 0.12 eV. By axis, it is first reached at 2.34 eV across c and 2.46 eV along c.", "Up to 9 eV, the mean ε₂, smoothed by 0.1 eV, has 5 peaks, of which the lowest in energy and the most prominent are 3.7 at 2.5 eV, 2.1 at 3.0 eV, 3.6 at 5.4 eV and 3.7 at 7.4 eV.", "The mean index rises by 0.3113 from 656 to 486 nm, for an Abbe number of 4.4, which doesn't count, since the crystal absorbs at or near those wavelengths.", "Sunlight (AM1.5G) offers 9.4 mA/cm² above the band gap of 2.27 eV, of which a film 500 nm thick on a mirror, with no reflection at its front, absorbs 8.0 by direct transitions. With only the radiative loss of a perfect absorber with that gap, a film's efficiency would be 14.5%. That is as uncertain as the absorption near the edge.", "The shift exceeds the gap that it corrects, so the strength of the absorption near the edge is uncertain. Where that absorption is strong, the index is uncertain too, even at long wavelengths. In a magnet one shift for all transitions is crude, and those within an ion's own shell, which colour many such crystals, are missing. Its magnetic order, with its orbitals, has less symmetry than the given structure, and so adds to any difference between polarisations. Domains, or warmth, would average that part out. With Np, spin–orbit coupling could lower the edge by anything from almost nothing to about 1.2 eV, and no value from this spectrum is corrected for that. If p, d or f levels of Np form a band edge, spin–orbit coupling mixes them, which can brighten a weak or forbidden transition, though not one that parity forbids, and can shrink the spread between polarisations. r²SCAN misplaces the f levels of Np, so the transitions from or to them are unreliable.", "The remaining notes are on the crystal's structure and ground state.", "In its magnetic order, a distortion shifts atoms by up to 0.07 Å, which is averaged out in the structure that is given."]}, "run_times": {"this_property": ["HSE06 single point with band energies, 2 runs (22 atoms, 25 k-points, bands at 5 k-points, spin-polarised): 9.1 to 18 min each on 16 vCPUs (Intel Xeon).", "PBEsol+U single point, 2 runs (22 atoms, 9 k-points, spin-polarised): 35 to 39 s each on 4 vCPUs (Intel Xeon).", "PBEsol+U search for the lowest filling of the orbitals (22 atoms, 9 k-points, spin-polarised, light settings): 5.0 min on 4 vCPUs (Intel Xeon).", "r²SCAN single point with independent-particle optics, 2 runs (22 atoms, 100 k-points, spin-polarised): 1.8 min (1 k-point for the optics, 89 empty bands) and 19 min (138 empty bands, k·p interpolation between the k-points) on 16 vCPUs (Intel Xeon).", "Together these used 13 vCPU-hours."]}}